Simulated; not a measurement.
{"formula": "YCo4Zn", "space_group": "F-43m", "property": "orbital make-up of the electronic states", "method": {"name": "r²SCAN, with Löwdin's projections of the states", "program": "our DFT code", "known_error": "In our tests on 61 crystals, our DFT code and VASP agreed within 0.05 eV on a centre and 1 point on a share nine times in ten, but another choice of orbitals often changes a share by 10 to 60% of itself, and typically moves a centre by 0.1 eV, or by 0.3 for an early metal's d and 0.7 for a metal's p."}, "notes": ["Our DFT code projects the states on free atoms' orbitals, made orthogonal by Löwdin's method, and our own script averages over energy, so counts and shares are approximate.", "A shell's centre is the mean energy of the middle 80% of its filled states, over all its element's atoms, and its marks are the means around their 10% and 90% points. Its count includes its share of the bonds, so a formally empty shell has one too.", "In our tests against measurement (in arXiv:1505.05245 and arXiv:2007.11150), r²SCAN put the d states of Zn and Cd 1.6 to 3.2 eV too high.", "Energies are from the Fermi level, and states are counted down to −12 eV, or −17 for Y 4d and Zn 3d. A shell may have gaps between its marks, so its centre is a mean and needn't be a level. Weight in a distant band can pull a mark far out, and the centre too.", "Densities of states are of both spins, and are converged to about 5%, except beside narrow peaks and in dips. Those at the Fermi level are averaged over about 0.1 eV, so beside a steep edge they take in its tail.", "The rest of the states lies in shells that aren't named, such as most elements' outer s, or in no orbital, as between the atoms. Most metals' empty p shells aren't projected on, so their neighbours' counts and shares take in part of that weight.", "The d shell of Y is wide enough to take in part of the neighbours' states, so its weight in the filled states and at the Fermi level can be too high.", "The remaining notes are on the crystal's structure and ground state.", "r²SCAN puts the magnetic metals Cr, Fe and Co too low in energy beside many of their compounds, so one that has been made can seem unstable, most of all where that element is among its competing phases.", "r²SCAN can give a metal moments that are too large, or that the real one lacks, and can choose the wrong order."], "values": {"filled_shells": {"Y 4d": {"electrons_per_atom": 2.8, "centre_eV": -2.78, "lower_mark_eV": -5.6, "upper_mark_eV": -0.6}, "Co 3d": {"electrons_per_atom": 7.8, "centre_eV": -2.63, "lower_mark_eV": -4.3, "upper_mark_eV": -0.9}, "Zn 3d": {"electrons_per_atom": 10.0, "centre_eV": -7.39, "lower_mark_eV": -7.5, "upper_mark_eV": -7.3}}, "states_at_the_fermi_level_per_eV_per_atom": 1.01, "mean_states_per_eV_per_atom_in_ranges_from_the_fermi_level": {"−1.5 to 0 eV": 0.84, "−0.3 to 0 eV": 0.72, "0 to 0.3 eV": 1.31, "0 to 1.5 eV": 0.9}, "shares_at_the_fermi_level_percent": {"Co 3d": 78, "Y 4d": 9, "the rest": 13}, "states_at_the_fermi_level_per_eV_per_atom_of_its_element": {"Y 4d": 0.53, "Co 3d": 1.19, "Zn 3d": 0.01}}, "structure": {"cell": {"a": 6.925}, "sites": [["Y", "4a", 0, 0, 0], ["Co", "16e", 0.6249, 0.6249, 0.6249], ["Zn", "4c", 0.25, 0.25, 0.25]], "relaxed_in": "r²SCAN", "starting_structure": "a calculated one from the Alexandria database"}, "ground_state": {"method": "r²SCAN", "program": "our DFT code", "energy_above_hull_meV_per_atom": 102, "magnetic_order": "ferromagnetic"}, "notes_on_the_results": {"notes": ["Within 1.5 eV of the Fermi level the density of states, per eV and atom and averaged over about 0.1 eV, is highest (1.52) at +0.70 eV. It stays above half of that from +0.53 to +0.97 eV. Within 1.5 eV of the Fermi level it is lowest (0.34) at the upper end of that range."]}, "run_times": {"this_property": ["Our DFT code, r²SCAN single point with density of states (6 atoms, 9×9×9 k-mesh, 17×17×17 k-mesh for the density of states, spin-polarised): 72 s on 4 vCPUs (AMD EPYC)."]}}